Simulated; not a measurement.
{"series": "Responses to fields and strains: Al0.67Sc0.33N with n Ga on cation sites, in a cell of 48 formula units, as a film at -3% strain", "what_changes": "the number n", "about": "These values are gathered from the members' own records, and the series may have further members that aren't given here. A pair of members is compared in the methods that have both. The methods disagree on it if two put it in opposite orders, each by more than any stated margin, and it's otherwise too close to tell if one is within that margin. Signs are counted likewise. A percentage is null where the mean size is within the margin. Agreement between methods doesn't show that they're right.", "quantities": [{"quantity": "the wurtzite phase's static permittivity along c", "methods_and_checks": ["DFT, for one domain at 0 K, from structures that the learned potential PET-MAD proposed. Each functional has its own relaxations. Against measurements, the static permittivity of stress-free cells in r²SCAN+rVV10 had errors of −35 to +15% (9 values) in AlN and its alloys."], "members": [{"member": "n = 0 (Al32Sc16N48)", "r²SCAN+rVV10": 11.16, "r²SCAN": 11.19, "PBEsol": 11.88, "LDA": 11.69}, {"member": "n = 4 (Al28Sc16Ga4N48)", "r²SCAN+rVV10": 11.25, "r²SCAN": 11.28, "PBEsol": 11.95, "LDA": 11.74}, {"member": "n = 8 (Al24Sc16Ga8N48)", "r²SCAN+rVV10": 11.27, "r²SCAN": 11.32, "PBEsol": 11.94, "LDA": 11.71}], "agreement": {"margin": 0.05, "all methods": {"on_each_member's_sign": {"agree": 3, "disagree": 0}, "on_each_pair's_order": {"agree": 0, "disagree": 0, "too_close_to_tell": 3}}, "r²SCAN against r²SCAN+rVV10": {"on_each_member's_sign": {"agree": 3, "disagree": 0}, "on_each_pair's_order": {"agree": 2, "disagree": 0, "too_close_to_tell": 1}, "mean_difference": 0.0367, "mean_absolute_difference_as_percent_of_the_mean_size": 0.3, "mean_absolute_difference_in_changes_between_members_as_percent_of_their_mean_size": 18.2}, "PBEsol against r²SCAN+rVV10": {"on_each_member's_sign": {"agree": 3, "disagree": 0}, "on_each_pair's_order": {"agree": 2, "disagree": 0, "too_close_to_tell": 1}, "mean_difference": 0.697, "mean_absolute_difference_as_percent_of_the_mean_size": 6.2, "mean_absolute_difference_in_changes_between_members_as_percent_of_their_mean_size": 45.5}, "LDA against r²SCAN+rVV10": {"on_each_member's_sign": {"agree": 3, "disagree": 0}, "on_each_pair's_order": {"agree": 0, "disagree": 0, "too_close_to_tell": 3}, "mean_difference": 0.487, "mean_absolute_difference_as_percent_of_the_mean_size": 4.3, "mean_absolute_difference_in_changes_between_members_as_percent_of_their_mean_size": 81.8}}}, {"quantity": "the wurtzite phase's e33, in C/m²", "methods_and_checks": ["DFT, for one domain at 0 K, from structures that the learned potential PET-MAD proposed. Each functional has its own relaxations. Against measurements, the constants e of stress-free cells in r²SCAN+rVV10 had errors of −13 to +24% (14 values) in AlN and its alloys."], "members": [{"member": "n = 0 (Al32Sc16N48)", "r²SCAN+rVV10": 1.49, "r²SCAN": 1.41, "PBEsol": 1.56, "LDA": 1.68}, {"member": "n = 4 (Al28Sc16Ga4N48)", "r²SCAN+rVV10": 1.42, "r²SCAN": 1.34, "PBEsol": 1.46, "LDA": 1.58}, {"member": "n = 8 (Al24Sc16Ga8N48)", "r²SCAN+rVV10": 1.31, "r²SCAN": 1.23, "PBEsol": 1.33, "LDA": 1.44}], "agreement": {"margin": 0.015, "all methods": {"on_each_member's_sign": {"agree": 3, "disagree": 0}, "on_each_pair's_order": {"agree": 3, "disagree": 0}}, "r²SCAN against r²SCAN+rVV10": {"on_each_member's_sign": {"agree": 3, "disagree": 0}, "on_each_pair's_order": {"agree": 3, "disagree": 0}, "mean_difference": -0.08, "mean_absolute_difference_as_percent_of_the_mean_size": 5.7, "mean_absolute_difference_in_changes_between_members_as_percent_of_their_mean_size": 0.0}, "PBEsol against r²SCAN+rVV10": {"on_each_member's_sign": {"agree": 3, "disagree": 0}, "on_each_pair's_order": {"agree": 3, "disagree": 0}, "mean_difference": 0.0433, "mean_absolute_difference_as_percent_of_the_mean_size": 3.1, "mean_absolute_difference_in_changes_between_members_as_percent_of_their_mean_size": 27.8}, "LDA against r²SCAN+rVV10": {"on_each_member's_sign": {"agree": 3, "disagree": 0}, "on_each_pair's_order": {"agree": 3, "disagree": 0}, "mean_difference": 0.16, "mean_absolute_difference_as_percent_of_the_mean_size": 11.4, "mean_absolute_difference_in_changes_between_members_as_percent_of_their_mean_size": 33.3}}}, {"quantity": "the wurtzite phase's d33 with its plane clamped, in pm/V", "methods_and_checks": ["DFT, for one domain at 0 K, from structures that the learned potential PET-MAD proposed. Each functional has its own relaxations. Against measurements, the constants d of stress-free cells in r²SCAN+rVV10 had errors of −22 to +28% (9 values) in AlN and its alloys."], "members": [{"member": "n = 0 (Al32Sc16N48)", "r²SCAN+rVV10": 5.08, "r²SCAN": 4.77, "PBEsol": 5.77, "LDA": 6.07}, {"member": "n = 4 (Al28Sc16Ga4N48)", "r²SCAN+rVV10": 4.8, "r²SCAN": 4.5, "PBEsol": 5.33, "LDA": 5.61}, {"member": "n = 8 (Al24Sc16Ga8N48)", "r²SCAN+rVV10": 4.38, "r²SCAN": 4.1, "PBEsol": 4.75, "LDA": 4.99}], "agreement": {"margin": 0.05, "all methods": {"on_each_member's_sign": {"agree": 3, "disagree": 0}, "on_each_pair's_order": {"agree": 3, "disagree": 0}}, "r²SCAN against r²SCAN+rVV10": {"on_each_member's_sign": {"agree": 3, "disagree": 0}, "on_each_pair's_order": {"agree": 3, "disagree": 0}, "mean_difference": -0.297, "mean_absolute_difference_as_percent_of_the_mean_size": 6.2, "mean_absolute_difference_in_changes_between_members_as_percent_of_their_mean_size": 4.3}, "PBEsol against r²SCAN+rVV10": {"on_each_member's_sign": {"agree": 3, "disagree": 0}, "on_each_pair's_order": {"agree": 3, "disagree": 0}, "mean_difference": 0.53, "mean_absolute_difference_as_percent_of_the_mean_size": 11.2, "mean_absolute_difference_in_changes_between_members_as_percent_of_their_mean_size": 45.7}, "LDA against r²SCAN+rVV10": {"on_each_member's_sign": {"agree": 3, "disagree": 0}, "on_each_pair's_order": {"agree": 3, "disagree": 0}, "mean_difference": 0.803, "mean_absolute_difference_as_percent_of_the_mean_size": 16.9, "mean_absolute_difference_in_changes_between_members_as_percent_of_their_mean_size": 54.3}}}, {"quantity": "the wurtzite phase's thickness coupling kt², in %", "methods_and_checks": ["DFT, for one domain at 0 K, from structures that the learned potential PET-MAD proposed. Each functional has its own relaxations. Against measurements, the coupling of stress-free cells in r²SCAN+rVV10 had errors of −4 to +94% (7 values) in AlN and its alloys."], "members": [{"member": "n = 0 (Al32Sc16N48)", "r²SCAN+rVV10": 7.1, "r²SCAN": 6.4, "PBEsol": 7.9, "LDA": 9.0}, {"member": "n = 4 (Al28Sc16Ga4N48)", "r²SCAN+rVV10": 6.4, "r²SCAN": 5.7, "PBEsol": 6.9, "LDA": 7.9}, {"member": "n = 8 (Al24Sc16Ga8N48)", "r²SCAN+rVV10": 5.4, "r²SCAN": 4.8, "PBEsol": 5.7, "LDA": 6.5}], "agreement": {"margin": 0.15, "all methods": {"on_each_member's_sign": {"agree": 3, "disagree": 0}, "on_each_pair's_order": {"agree": 3, "disagree": 0}}, "r²SCAN against r²SCAN+rVV10": {"on_each_member's_sign": {"agree": 3, "disagree": 0}, "on_each_pair's_order": {"agree": 3, "disagree": 0}, "mean_difference": -0.667, "mean_absolute_difference_as_percent_of_the_mean_size": 10.6, "mean_absolute_difference_in_changes_between_members_as_percent_of_their_mean_size": 5.9}, "PBEsol against r²SCAN+rVV10": {"on_each_member's_sign": {"agree": 3, "disagree": 0}, "on_each_pair's_order": {"agree": 3, "disagree": 0}, "mean_difference": 0.533, "mean_absolute_difference_as_percent_of_the_mean_size": 8.5, "mean_absolute_difference_in_changes_between_members_as_percent_of_their_mean_size": 29.4}, "LDA against r²SCAN+rVV10": {"on_each_member's_sign": {"agree": 3, "disagree": 0}, "on_each_pair's_order": {"agree": 3, "disagree": 0}, "mean_difference": 1.5, "mean_absolute_difference_as_percent_of_the_mean_size": 23.8, "mean_absolute_difference_in_changes_between_members_as_percent_of_their_mean_size": 47.1}}}, {"quantity": "the wurtzite phase's C33, in GPa", "methods_and_checks": ["DFT, for one domain at 0 K, from structures that the learned potential PET-MAD proposed. Each functional has its own relaxations. Against measurements, the stiffness of stress-free cells in r²SCAN+rVV10 had errors of −16 to +14% (19 values) in AlN and its alloys."], "members": [{"member": "n = 0 (Al32Sc16N48)", "r²SCAN+rVV10": 294.0, "r²SCAN": 296.0, "PBEsol": 271.0, "LDA": 277.0}, {"member": "n = 4 (Al28Sc16Ga4N48)", "r²SCAN+rVV10": 296.0, "r²SCAN": 298.0, "PBEsol": 274.0, "LDA": 282.0}, {"member": "n = 8 (Al24Sc16Ga8N48)", "r²SCAN+rVV10": 300.0, "r²SCAN": 301.0, "PBEsol": 280.0, "LDA": 289.0}], "agreement": {"margin": 1.5, "all methods": {"on_each_member's_sign": {"agree": 3, "disagree": 0}, "on_each_pair's_order": {"agree": 3, "disagree": 0}}, "r²SCAN against r²SCAN+rVV10": {"on_each_member's_sign": {"agree": 3, "disagree": 0}, "on_each_pair's_order": {"agree": 3, "disagree": 0}, "mean_difference": 1.67, "mean_absolute_difference_as_percent_of_the_mean_size": 0.6, "mean_absolute_difference_in_changes_between_members_as_percent_of_their_mean_size": 16.7}, "PBEsol against r²SCAN+rVV10": {"on_each_member's_sign": {"agree": 3, "disagree": 0}, "on_each_pair's_order": {"agree": 3, "disagree": 0}, "mean_difference": -21.7, "mean_absolute_difference_as_percent_of_the_mean_size": 7.3, "mean_absolute_difference_in_changes_between_members_as_percent_of_their_mean_size": 50.0}, "LDA against r²SCAN+rVV10": {"on_each_member's_sign": {"agree": 3, "disagree": 0}, "on_each_pair's_order": {"agree": 3, "disagree": 0}, "mean_difference": -14.0, "mean_absolute_difference_as_percent_of_the_mean_size": 4.7, "mean_absolute_difference_in_changes_between_members_as_percent_of_their_mean_size": 100.0}}}]}